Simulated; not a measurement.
{"formula": "Ba4CuIr2O9", "space_group": "P1", "property": "magnetic ground state among collinear orders", "method": {"name": "r²SCAN+U (U = 3 eV on Cu)", "program": "dft", "known_error": "It can choose the wrong order, or give one to a crystal that really has none, and on three antiferromagnets of divalent Cu in our tests, r²SCAN with a U made the strongest coupling 1.3 to 1.9 times the measured one. Its competing phases and elements may have used any of our builds. Put on one zero, their energies agreed within 0.13 meV per atom in nine of ten, but about one magnetic run in fifty ended in another state."}, "notes": ["The moments are spins alone, and a site's is that within a sphere whose radius is about 0.4 of its atom's shortest bond.", "A label such as Cu1 counts that element's sites, in the structure's order.", "The values with spin–orbit coupling rest on a further run, with no atom moved and the spins started along c. All the others leave it out.", "In our tests on ten oxides and oxychlorides of divalent Cu, the gap in r²SCAN with a U missed measured ones by 0.4 eV on average, and was from 1.0 too narrow to 0.4 too wide.", "Where Cu is beyond divalent, the gap and the moments can be false: r²SCAN with a U gave both to LaCuO₃, whose films are paramagnetic metals (Wang et al., arXiv:2504.07369, 2025)."], "caution": "Some of these results are doubtful; see the notes after them.", "values": {"magnetic_order": "ferromagnetic", "kind_of_order_is_decided_in_this_method": false, "net_moment_μB_per_formula_unit": 1.0, "magnetisation_T": 0.047, "site_moments_μB": {"Cu1": 0.61, "Cu2": 0.6, "Cu3": 0.6, "O3": 0.1, "O4": 0.1, "O9": 0.09, "O10": 0.09, "O11": 0.09, "O12": 0.09, "O15": 0.09, "O16": 0.09, "O17": 0.09, "O18": 0.09, "O23": 0.1, "O24": 0.1}, "with_spin_orbit": {"sizes_of_spin_moments_μB": {"Cu": 0.61}, "net_spin_moment_μB_per_formula_unit": 1.01}, "without_it_on_the_same_k_points": {"sizes_of_spin_moments_μB": {"Cu": 0.6}, "net_spin_moment_μB_per_formula_unit": 1.0}, "list_of_orders": [{"order": "spins opposed in all of the Cu1–Cu2 pairs at 5.72 Å, all of the Cu2–Cu3 pairs at 5.73 Å, all at 6.27 Å and all of the Cu1–Cu3 pairs at 7.24 Å", "energy_meV_per_magnetic_atom": -0.8}, {"order": "spins opposed in none of the Cu1–Cu2 pairs at 5.72 Å, none of the Cu2–Cu3 pairs at 5.73 Å, all at 6.27 Å and all of the Cu1–Cu3 pairs at 7.24 Å", "energy_meV_per_magnetic_atom": -0.8}, {"order": "spins opposed in all of the Cu1–Cu2 pairs at 5.72 Å, none of the Cu2–Cu3 pairs at 5.73 Å, all at 6.27 Å and all of the Cu1–Cu3 pairs at 7.24 Å", "energy_meV_per_magnetic_atom": -0.8}, {"order": "parallel spins", "energy_meV_per_magnetic_atom": 0}]}, "structure": {"cell": {"a": 8.138, "b": 10.196, "c": 10.22, "alpha": 60.27, "beta": 89.84, "gamma": 90}, "sites": [["Ba", "1a", 0, 0, 0], ["Ba", "1a", 0.0007, 0.6526, 0.6798], ["Ba", "1a", 0.2467, 0.3001, 0.0134], ["Ba", "1a", 0.2537, 0.0086, 0.659], ["Ba", "1a", 0.2529, 0.6572, 0.3652], ["Ba", "1a", 0.4947, 0.6804, 0.6824], ["Ba", "1a", 0.4992, 0.9682, 0.0308], ["Ba", "1a", 0.504, 0.3178, 0.3292], ["Ba", "1a", 0.7467, 0.6323, 0.3394], ["Ba", "1a", 0.7498, 0.3377, 0.9995], ["Ba", "1a", 0.7493, 0.9942, 0.6964], ["Ba", "1a", 0.9988, 0.3202, 0.3488], ["Cu", "1a", 0.26, 0.6029, 0.0636], ["Cu", "1a", 0.5003, 0.3253, 0.7324], ["Cu", "1a", 0.7404, 0.9331, 0.3992], ["Ir", "1a", 0.0863, 0.9926, 0.3374], ["Ir", "1a", 0.1536, 0.3285, 0.6683], ["Ir", "1a", 0.3943, 0.9911, 0.3383], ["Ir", "1a", 0.6058, 0.6625, 0.0058], ["Ir", "1a", 0.8464, 0.3271, 0.6707], ["Ir", "1a", 0.9139, 0.6662, 1.0019], ["O", "1a", 0.0014, 0.1708, 0.668], ["O", "1a", 0.0403, 0.8322, 0.8459], ["O", "1a", 0.0726, 0.6569, 0.1549], ["O", "1a", 0.0751, 0.5243, 0.9935], ["O", "1a", 0.2389, 0.8331, 0.5115], ["O", "1a", 0.2421, 0.1562, 0.3287], ["O", "1a", 0.2407, 0.9787, 0.184], ["O", "1a", 0.2843, 0.3322, 0.5042], ["O", "1a", 0.313, 0.4728, 0.6791], ["O", "1a", 0.3119, 0.1766, 0.8185], ["O", "1a", 0.4466, 0.5156, 1.0002], ["O", "1a", 0.4491, 0.6463, 0.166], ["O", "1a", 0.4696, 0.8287, 0.8534], ["O", "1a", 0.5291, 0.145, 0.1727], ["O", "1a", 0.552, 0.8315, 0.3545], ["O", "1a", 0.5525, -0.0018, 0.4848], ["O", "1a", 0.6857, 0.4754, 0.6725], ["O", "1a", 0.6896, 0.1798, 0.8278], ["O", "1a", 0.715, 0.3183, 0.5136], ["O", "1a", 0.758, 0.6724, 0.8396], ["O", "1a", 0.7589, 0.8178, 0.018], ["O", "1a", 0.7609, 0.4914, 0.1618], ["O", "1a", 0.9258, -0.0001, 0.4801], ["O", "1a", 0.927, 0.8387, 0.3482], ["O", "1a", 0.9598, 0.1486, 0.1722], ["O", "1a", 0.9993, 0.3314, 0.8314], ["O", "1a", 0.9987, 0.4864, 0.5123]], "relaxed_in": "r²SCAN+U (U = 3 eV on Cu)", "starting_structure": "a guess, made by putting other elements into another crystal's structure, and relaxing or resizing it with learned potentials"}, "ground_state": {"method": "r²SCAN+U", "program": "dft", "energy_above_hull_meV_per_atom": 0}, "notes_on_the_results": {"notes": ["By their coarse meshes of k-points, the list's energies can be several meV off.", "The lowest orders that were compared lie within 1 meV per magnetic atom of each other, so in this method the crystal would order only below about 10 K, if at all, unless other pairs of spins couple more strongly.", "The magnetic order is undecided, since the lowest states are too close to rank with confidence. One of them has opposed spins and no net moment, and the values are for another.", "No state is clearly lower than this one, of those found from 33 collinear starts. The list's distances and energies, per Cu, are from rougher runs with fewer k-points, on the structure relaxed from parallel spins. With the full k-points, and relaxed only where that promised a gain, the best other state lies 0.8 meV per Cu lower. That is so slight that parallel spins are shown by convention. The list leaves out further states, from −0.8 up.", "The electrons with a U may settle in several states, and this is the lowest that a search found in this cell.", "The ground state's band edges weren't searched for again with spin–orbit coupling, so its gap with that may be too wide."]}}